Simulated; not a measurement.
{"formula": "Ca3Ga2N4", "space_group": "C2/c", "property": "point defect", "of": {"defect": "interstitial H"}, "method": {"name": "r²SCAN supercell at one k-point, searched from several starting structures in PBEsol, corrected for its size, and set against HSE06's band edges", "program": "VASP 6.6.1, with our DFT code for the band edges and the permittivity, and pydefect 0.10.1 for the correction", "known_error": "Hydrogen's levels were 0.07 eV from measured ones on average in eight semiconductors, though in wide gaps it came out deep where a shallow state is also seen; formation energies were 0.5 eV off for Schottky and Frenkel pairs, nearly all in halides, and a like calculation of neutral oxygen vacancies was 0.8 eV off."}, "notes": ["Charges from +1 to −1 were calculated, in a supercell of 72 atoms whose images lie 10.0 Å apart. There, at one mean-value k-point, away from Γ, VASP relaxed twelve defect structures with PBEsol, and then, with r²SCAN, the best at each charge that the defect held. A relaxation stops, often at its first step in the second functional, once it is predicted to gain under 4 meV more in the first or 8 meV in the second, and that gain is counted. One that runs out of steps may have up to 50 meV left. The size correction (after Kumagai and Oba) uses a static permittivity of 16 to 23 by axis.", "Only its likeliest places were calculated, so a lower one may have been missed. Only the nearest neighbours are listed, so longer bonds may be left out. HSE06 often makes so wide a gap too narrow, by a few tenths of an eV or, in the widest, by over 2 eV, so levels may lie further from one edge or both than is given, and one just inside the true gap may be missed. The edges' error also passes into the formation energies of charged states, and of those with a shallow or localised carrier.", "The remaining notes are on the crystal's structure and ground state.", "The gap in r²SCAN is typically 20 to 30% too narrow, by our tests."], "caution": "Some of these results are doubtful; see the notes after them.", "structure": {"cell": {"a": 10.628, "b": 8.321, "c": 5.553, "beta": 91.19}, "sites": [["Ca", "4e", 0, 0.1016, 0.25], ["Ca", "8f", 0.1163, 0.3647, 0.5449], ["Ga", "8f", 0.203, 0.1192, 0.9054], ["N", "8f", 0.1178, 0.325, 0.0185], ["N", "8f", 0.158, 0.0812, 0.568]], "relaxed_in": "r²SCAN", "starting_structure": "a measured one from the Crystallography Open Database"}, "values": {"host_band_gap_eV": 3.18, "stable_charges": [1, -1], "transition_levels": [{"charges": "+1/-1", "above_valence_band_eV": 1.98, "below_conduction_band_eV": 1.2}], "formation_energy_with_fermi_level_at_valence_band_top_eV": {"+1": -0.54, "-1": 3.42}, "formation_energy_with_fermi_level_in_mid_gap_eV": 1.05, "growth_for_these_energies": {"favours_the_defect": "most", "chemical_potentials_from_elements_at_0_K_eV": {"H": -0.71}, "in_equilibrium_with": ["H₂ gas at 1000 K and 1 bar"]}}, "ground_state": {"method": "r²SCAN", "program": "our DFT code", "energy_above_hull_meV_per_atom": 0, "magnetic_order": "none"}, "notes_on_the_results": {"notes": ["Aligned by the mean electrostatic potential, HSE06's valence-band top lies 0.49 eV below r²SCAN's, and its conduction-band bottom 0.14 eV above r²SCAN's, whose gap is 2.55 eV with the supercell's settings. Unless it is said below, a deep level stays put while those edges move, so its depth changes by that edge's shift.", "The level (+1/−1) takes more than one electron at once (negative U), and there the charge 0 lies 0.81 eV higher with its electron self-trapped (and its self-interaction taken out).", "At a charge of +1, it has 1 N at 1.03 Å. At a charge of −1, it has 4 Ca at 2.04 to 2.16 Å and 2 N at 2.46 Å.", "These further numbers aren't settled. The distortion that traps the electron costs 0.90 eV, so that its light would peak at 1.89 eV.", "With the Fermi level at the valence-band top, the formation energy is 2.25 eV at a charge of 0. By these runs that charge is never stable.", "H₂ is taken as no richer than at 1000 K and 1 bar, and all else is at 0 K. With the Fermi level less than 0.54 eV above the valence-band top its energy is below zero, so it would form until it had pushed the Fermi level back."]}, "run_times": {"this_property": ["Our DFT code, r²SCAN single point (18 atoms, 36 k-points): 9 s on 4 vCPUs (AMD EPYC).", "Our DFT code, HSE06 single point (18 atoms, 36 k-points): 60 s on 16 vCPUs (AMD EPYC).", "Our DFT code, r²SCAN single point with band energies (18 atoms, 90 k-points, bands at 4 k-points): 18 s on 4 vCPUs (AMD EPYC).", "Our DFT code, r²SCAN DFPT Γ-point phonons, permittivity and Born charges with their ground state (18 atoms, 72 k-points, further k-points of its own for the field's response): 47 s on 16 vCPUs (AMD EPYC).", "pydefect, finite-size charge corrections, 18 runs: 2 to 7 s each on 4 vCPUs, summing to 56 s.", "Its runs, timed or not, include those on the perfect crystal, and any on an element, but not those behind its hull of competing phases."]}}